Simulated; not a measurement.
{"formula": "K2CuBr2Cl2", "space_group": "Fmmm", "property": "orbital make-up of the electronic states", "method": {"name": "r²SCAN+U+rVV10 (U = 3 eV on Cu), with Löwdin's projections of the states", "program": "our DFT code", "known_error": "In our tests on eleven compounds of Cr to Ni, VASP's U, which acts on other orbitals than our DFT code's, gave the d states 1 to 9 points more of the valence edge, in one made the lowest empty state another band's, and moved the d states' centre up by up to 0.4 eV and the anion's p down by up to 0.6 in the five where those were compared, while another choice of orbitals often changes a share by 10 to 60% of itself."}, "notes": ["Our DFT code projects the states on free atoms' orbitals, made orthogonal by Löwdin's method, and our own script averages over energy, so counts and shares are approximate.", "A shell's centre is the mean energy of the middle 80% of its filled states, over all its element's atoms, and its marks are the means around their 10% and 90% points. Its count includes its share of the bonds, so a formally empty shell has one too.", "Energies are from the valence-band top, and states are counted down to −12 eV, or −17 for K 3p, Br 4p and Cl 3p. A shell may have gaps between its marks, so its centre is a mean and needn't be a level. Weight in a distant band can pull a mark far out, and the centre too.", "The U lowers the filled states of the shell that it acts on and raises the empty ones, so these figures depend on its size.", "The shares of the highest filled and the lowest empty state are means over any states that are degenerate with them. Those within 0.3 eV can differ, since a flatter band nearby can outweigh that state.", "The rest of the states lies in shells that aren't named, such as most elements' outer s, or in no orbital, as between the atoms. Most metals' empty p shells aren't projected on, so their neighbours' counts and shares take in part of that weight.", "These states are calculated without spin–orbit coupling, which would split Br 4p.", "The remaining notes are on the crystal's structure and ground state.", "A non-collinear magnetic order, of which none was calculated, may be lower.", "In our tests on five chlorides and bromides, the gap in r²SCAN with a U was up to 1.5 eV too narrow.", "r²SCAN+U+rVV10 can choose the wrong magnetic order, or give one to a crystal that really has none."], "caution": "The crystal's structure or ground state is in some doubt; see the notes after the results.", "values": {"filled_shells": {"K 3p": {"electrons_per_atom": 6.0, "centre_eV": -12.07, "lower_mark_eV": -12.1, "upper_mark_eV": -12.0}, "Cu 3d": {"electrons_per_atom": 9.4, "centre_eV": -3.51, "lower_mark_eV": -4.7, "upper_mark_eV": -2.0}, "Br 4p": {"electrons_per_atom": 5.6, "centre_eV": -1.37, "lower_mark_eV": -3.2, "upper_mark_eV": -0.5}, "Cl 3p": {"electrons_per_atom": 5.6, "centre_eV": -2.27, "lower_mark_eV": -3.9, "upper_mark_eV": -0.9}}, "shares_within_0.3_eV_of_the_valence_band_top_percent": {"Br 4p": 51, "Cl 3p": 33, "Cu 3d": 14, "the rest": 2}, "shares_within_0.3_eV_of_the_conduction_band_bottom_percent": {"Cu 3d": 45, "Br 4p": 31, "Cl 3p": 22, "the rest": 2}, "shares_of_the_highest_filled_state_percent": {"Br 4p": 54, "Cl 3p": 33, "Cu 3d": 12, "the rest": 1}, "shares_of_the_lowest_empty_state_percent": {"Cu 3d": 46, "Br 4p": 29, "Cl 3p": 21, "the rest": 3}}, "structure": {"cell": {"a": 8.181, "b": 9.469, "c": 10.754}, "sites": [["K", "8f", 0.25, 0.25, 0.25], ["Cu", "4a", 0, 0, 0], ["Br", "8h", 0, 0.259, 0], ["Cl", "8i", 0, 0, 0.2099]], "relaxed_in": "r²SCAN+U+rVV10 (U = 3 eV on Cu)", "starting_structure": "a calculated one from the Alexandria database"}, "ground_state": {"method": "r²SCAN+U+rVV10", "program": "our DFT code", "energy_above_hull_meV_per_atom": 18, "magnetic_order": "antiferromagnetic"}, "notes_on_the_results": {"notes": ["The highest energy at which K 3p holds most of the states is −11.94 eV, and the next band begins 6.65 eV above that.", "The remaining notes are on the crystal's structure and ground state.", "The electrons with a U may settle in several states, and this is the lowest that a search found in this cell."]}, "run_times": {"this_property": ["Our DFT code, r²SCAN+U+rVV10 single point with density of states (14 atoms, 48 k-points, 486-point k-mesh for the density of states, spin-polarised): 32 s on 16 vCPUs (Intel Xeon)."]}}